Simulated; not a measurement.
{"formula": "Fe3Ni12Rh", "space_group": "P4/mmm", "property": "relaxed structure and formation energy", "method": {"name": "r²SCAN", "program": "dft", "known_error": "On magnetic metals in our tests, it missed measured formation enthalpies by 0.08 eV per atom and volumes by 2% on average. Its competing phases and elements may have used any of our builds. Put on one zero, their energies agreed within 0.13 meV per atom in nine of ten, but about one magnetic run in fifty ended in another state."}, "notes": ["A learned potential took the relaxation's first steps, and DFT finished it. No distortion of lower symmetry was looked for, except any that an order of spins or orbitals brings, so the crystal may be unstable against one.", "The hull is built from a list of measured and predicted phases of these elements, in the same method. Most of those were relaxed by a learned potential and then loosely by DFT, which in a few left the potential's cell as it was.", "In our tests the cohesive energies of 22 transition metals missed by 0.4 eV per atom on average, and a compound carries its elements' errors in proportion.", "The states at the Fermi level are averaged over about 0.1 eV.", "A label such as Fe1 counts that element's sites, in the structure's order.", "The formation energy is relative to ferromagnetic bcc Fe, ferromagnetic fcc Ni and fcc Rh.", "Our list of phases has no other structure of this formula, so none was compared.", "r²SCAN puts the magnetic metals Cr, Fe and Co too low in energy beside many of their compounds, so one that has been made can seem unstable, most of all where that element is among its competing phases. In our tests, the formation energies of CoSb, Co₂P, Zr₂Co, HfCo₂, FeGe, FeSi and Cr₃Si lay about 0.1 to 0.2 eV per atom above measured ones, but those of Pt's alloys with Cr or Fe (CrPt₃, FePt, FePt₃ and Fe₃Pt) lay about as far below.", "The calculation leaves out spin–orbit coupling, which is strong on Rh, and can change or remove the moments, and with them the order and any gap.", "r²SCAN can give a metal moments that are too large, or that the real one lacks, and can choose the wrong order."], "structure": {"cell": {"a": 3.534, "c": 14.137}, "sites": [["Fe", "1a", 0, 0, 0], ["Fe", "2g", 0, 0, 0.2471], ["Ni", "1c", 0.5, 0.5, 0], ["Ni", "1d", 0.5, 0.5, 0.5], ["Ni", "2h", 0.5, 0.5, 0.2473], ["Ni", "4i", 0, 0.5, 0.1236], ["Ni", "4i", 0, 0.5, 0.3704], ["Rh", "1b", 0, 0, 0.5]], "relaxed_in": "r²SCAN", "before_relaxation": {"source": "a calculated one from the Alexandria database", "space_group": "P4/mmm", "cell": {"a": 3.561, "c": 14.302}, "sites": [["Fe", "1a", 0, 0, 0], ["Fe", "2g", 0, 0, 0.2466], ["Ni", "1c", 0.5, 0.5, 0], ["Ni", "1d", 0.5, 0.5, 0.5], ["Ni", "2h", 0.5, 0.5, 0.2466], ["Ni", "4i", 0, 0.5, 0.1233], ["Ni", "4i", 0, 0.5, 0.3696], ["Rh", "1b", 0, 0, 0.5]]}}, "values": {"formation_energy_eV_per_atom": -0.087, "energy_above_hull_meV_per_atom": 15, "cohesive_energy_eV_per_atom": 4.79, "band_gap_eV": 0.0, "states_at_fermi_level_per_eV_per_atom": 0.81, "unenhanced_sommerfeld_coefficient_mJ_per_K2_per_mol_of_atoms": 1.9, "density_g_per_cm3": 9.17, "volume_Å3_per_atom": 11.03, "magnetic_order": "ferromagnetic", "kind_of_order_is_decided_in_this_method": true, "net_moment_μB_per_formula_unit": 19.34, "dimensions_of_bonding": 3, "is_polar": false, "nearest_neighbours_Å": {"Fe–Ni": 2.48, "Ni–Ni": 2.48, "Ni–Rh": 2.5}, "neighbours": {"Fe1 and Fe2": "12 Ni at 2.48 to 2.50 Å [cuboctahedron]", "Ni1, Ni3 and Ni4": "8 Ni at 2.48 to 2.50 Å and 4 Fe at 2.48 to 2.50 Å [cuboctahedron]", "Ni2": "4 Rh at 2.50 Å and 8 Ni at 2.54 Å [cuboctahedron]", "Ni5": "8 Ni (2 at 2.48, 4 at 2.50 and 2 at 2.54 Å), 2 Fe at 2.48 Å and 2 Rh at 2.54 Å [cuboctahedron]", "Rh": "12 Ni (4 at 2.50 and 8 at 2.54 Å) [cuboctahedron]"}, "shortest_distances_of_other_pairs_Å": {"Fe–Fe": 3.49, "Rh–Rh": 3.53, "Fe–Rh": 3.57}, "lowest_mixture_of_other_formulas": [{"formula": "Fe2Ni5Rh", "space_group": "Pbam", "share_of_atoms": 0.5, "formation_energy_eV_per_atom": -0.136, "structure_is_from": "Alexandria"}, {"formula": "FeNi8", "space_group": "I4/mmm", "share_of_atoms": 0.45, "formation_energy_eV_per_atom": -0.06, "structure_is_from": "Alexandria"}, {"formula": "FeNi3", "space_group": "Pm-3m", "share_of_atoms": 0.05, "formation_energy_eV_per_atom": -0.13, "structure_is_from": "the Materials Project"}], "energy_above_that_mixture_meV_per_atom": 15}, "notes_on_the_results": {"notes": ["The relaxed crystal is itself among the listed phases, one from Alexandria."]}, "run_times": {"relaxation_and_ground_state": ["The learned potential PET-OMat, first guess at the structure, which DFT may not use (16 atoms): 8 s on 4 vCPUs (Intel Xeon).", "r²SCAN single point, 12 runs: from 13 s (16 atoms, 256 k-points, light settings) to 7.6 min (32 atoms, 576 k-points, spin-polarised) on 4 vCPUs, summing to 25 min.", "r²SCAN single point (16 atoms, 1,176 k-points, spin-polarised): 41 s on 16 vCPUs (AMD EPYC).", "r²SCAN relaxation, 2 runs (spin-polarised): 1.8 min (16 atoms, 256 k-points, 4 steps) and 7.4 min (32 atoms, 128 k-points, 8 steps) on 4 vCPUs.", "r²SCAN single point, 5 runs (32 atoms, 128 k-points, spin-polarised, light settings): 2.2 to 21 min each on 4 vCPUs (Intel Xeon), summing to 44 min.", "r²SCAN single point (32 atoms, 128 k-points, spin-polarised, light settings): 62 s on 16 vCPUs (AMD EPYC).", "r²SCAN single point with band energies (16 atoms, 1,176 k-points, bands at 141 k-points, spin-polarised): 3.1 min on 4 vCPUs (Intel Xeon 6975P-C).", "Together these used 5.9 vCPU-hours."]}}